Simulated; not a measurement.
{"formula": "PbInI2Cl", "space_group": "Cmcm", "property": "refractive index and optical absorption", "method": {"name": "r²SCAN with spin–orbit coupling, by independent particles, with the shift that would give HSE06's gap without the coupling, and without excitons, local fields or phonons", "program": "dft", "known_error": "In our tests it missed 15 measured gaps of compounds of Tl, Pb or Bi by 0.4 eV on average, mostly too low, and eight refractive indices were 4% too high."}, "notes": ["Each transition is smeared by 0.1 eV, which limits how well an onset is placed.", "If this is a halide perovskite, its gap with the coupling is far too narrow: in our tests by 0.5 eV with germanium, and in static cubic cells by 1.1 to 2.1 with tin and 1.5 with lead.", "The remaining notes are on the crystal's structure and ground state.", "Without spin–orbit coupling, the gap in r²SCAN+rVV10 of a halide of Tl or Pb is typically about 10% too narrow.", "With spin–orbit coupling a gap in r²SCAN+rVV10 is usually too narrow, so it needn't be nearer the real one than the gap without."], "caution": "Some of these results are doubtful; see the notes after them.", "values": {"refractive_index_at_long_wavelengths": 2.55, "electronic_permittivity": 6.53, "refractive_index_at_589_nm": 2.98, "refractive_index_at_589_nm_by_polarisation": {"along a": 3.2, "along b": 3.05, "along c": 2.67}, "birefringence_at_long_wavelengths": 0.277, "birefringence_at_589_nm": 0.534, "abbe_number": null, "onset_of_direct_absorption_at_1_per_μm_eV": 2.12, "onset_above_band_gap_eV": 0.05, "onset_of_direct_absorption_at_10_per_μm_eV": 2.61, "direct_absorption_at_589_nm_per_μm": 0.87, "efficiency_of_an_ideal_solar_cell_0.5_μm_thick_by_direct_absorption_percent": 19.3}, "structure": {"cell": {"a": 4.586, "b": 14.895, "c": 10.758}, "sites": [["Pb", "4a", 0, 0, 0], ["In", "4c", 0, 0.2804, 0.25], ["I", "8f", 0, 0.3557, 0.5611], ["Cl", "4c", 0, 0.9242, 0.25]], "relaxed_in": "r²SCAN+rVV10", "starting_structure": "a calculated one from the Alexandria database"}, "ground_state": {"method": "r²SCAN+rVV10", "program": "dft", "energy_above_hull_meV_per_atom": 35, "magnetic_order": "none"}, "notes_on_the_results": {"notes": ["Every transition is moved up by 0.31 eV, which without the coupling would make the least direct gap 2.81 eV, as in HSE06. The coupling narrows r²SCAN's least direct gap by 0.74 eV, to 1.76 eV, which the shift makes 2.07 eV. The band gap is taken as 2.07 eV too, since the change in r²SCAN's would leave the one in HSE06 at 2.08 eV, above that direct gap.", "The absorption at 589 nm is rough: near that height above the edge, a sum on this k-mesh without the coupling is up to 80% off the converged absorption. The absorption that is given below without the coupling is the converged one.", "Some polarisation reaches 1 per μm at 2.07 eV, and at 2.27 eV all of them do, a spread of 0.20 eV. By axis, it is first reached at 2.14 eV along a, 2.07 eV along b and 2.27 eV along c.", "Up to 9 eV, the mean ε₂, smoothed by 0.1 eV, has a peak of 9.1 at 4.9 eV.", "Light of 589 nm lies above the direct gap, so the index there is the real part of a complex one, which we haven't tested and which can change fast with the wavelength. The mean index rises by 0.4748 from 656 to 486 nm, for an Abbe number of 4.2, which doesn't count, since the crystal absorbs at or near those wavelengths.", "Sunlight (AM1.5G) offers 13.1 mA/cm² above the band gap of 2.07 eV, of which a film 500 nm thick on a mirror, with no reflection at its front, absorbs 11.9. With only the radiative loss of a perfect absorber with that gap, a film's efficiency would be 19.3%.", "Without the coupling, by the same functional and shift, absorption would reach 1 per μm at 2.89 eV, which is 0.15 eV above its band gap of 2.74 eV; the spread between polarisations would be 0.10 eV; the index at 589 nm would be 2.69; the Abbe number would be 7.7; a film's efficiency would be 5.9%."]}, "run_times": {"this_property": ["r²SCAN single point, 2 runs (10 atoms): 11 s (45 k-points) and 19 s (120 k-points) on 4 vCPUs (Intel Xeon).", "r²SCAN single point with band energies, 2 runs (10 atoms, 45 k-points): 15 s (bands at 20 k-points) and 36 s (bands at 50 k-points) on 4 vCPUs (Intel Xeon).", "HSE06 single point with band energies (10 atoms, 45 k-points, bands at 11 k-points): 60 s on 16 vCPUs (Intel Xeon).", "r²SCAN+SOC single point with band energies (10 atoms, 45 k-points, with a search for the band edges over many further k-points): 26 s on 16 vCPUs (Intel Xeon).", "r²SCAN+SOC single point with independent-particle optics (10 atoms, 81 k-points, 2,187-point k-mesh for the optics, 262 bands): 15 min on 16 vCPUs (Intel Xeon).", "r²SCAN single point with independent-particle optics (10 atoms, 81 k-points, 2,187-point k-mesh for the optics, 131 bands): 2.6 min on 16 vCPUs (Intel Xeon).", "r²SCAN single point with independent-particle optics (10 atoms, 48 k-points, 131 bands, k·p interpolation between the k-points): 95 s on 4 vCPUs (Intel Xeon).", "Together these used 5.3 vCPU-hours."]}}